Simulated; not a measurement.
{"formula": "C18H21O6P", "space_group": "P1", "property": "orbital make-up of the electronic states", "method": {"name": "r²SCAN+rVV10, with Löwdin's projections of the states", "program": "our DFT code", "known_error": "In our tests on 61 crystals, our DFT code and VASP agreed within 0.05 eV on a centre and 1 point on a share nine times in ten, but another choice of orbitals often changes a share by 10 to 60% of itself, and typically moves a centre by 0.1 eV, or by 0.3 for an early metal's d and 0.7 for a metal's p."}, "notes": ["Our DFT code projects the states on free atoms' orbitals, made orthogonal by Löwdin's method, and our own script averages over energy, so counts and shares are approximate.", "A shell's centre is the mean energy of the middle 80% of its filled states, over all its element's atoms, and its marks are the means around their 10% and 90% points. Its count includes its share of the bonds, so a formally empty shell has one too.", "Energies are from the valence-band top, and states are counted down to −12 eV. A shell may have gaps between its marks, so its centre is a mean and needn't be a level. Weight in a distant band can pull a mark far out, and the centre too.", "The shares of the highest filled and the lowest empty state are means over any states that are degenerate with them. Those within 0.3 eV can differ, since a flatter band nearby can outweigh that state.", "The rest of the states lies in shells that aren't named, such as most elements' outer s, or in no orbital, as between the atoms.", "The remaining notes are on the crystal's structure and ground state.", "In a crystal of molecules, the gap in r²SCAN+rVV10 was typically 35 to 45% narrower than by G₀W₀ in our tests."], "caution": "Some of these results are doubtful; see the notes after them.", "structure": {"cell": {"a": 7.116, "b": 7.706, "c": 8.388, "alpha": 70.85, "beta": 87.49, "gamma": 77.8}, "sites": [["C", "1a", 0, 0, 0], ["C", "1a", -0.068, 0.9475, 0.1784], ["C", "1a", 0.0163, 0.3063, 0.3745], ["C", "1a", 0.0665, 0.5332, 0.7162], ["C", "1a", 0.0831, 0.3561, 0.2097], ["C", "1a", 0.1628, 0.6588, 0.7741], ["C", "1a", 0.1232, 0.1528, 0.4991], ["C", "1a", 0.2525, 0.2526, 0.17], ["C", "1a", 0.2921, 0.0493, 0.4584], ["C", "1a", 0.3569, 0.098, 0.2941], ["C", "1a", 0.492, 0.4547, 0.4427], ["C", "1a", 0.5511, 0.8584, 0.9646], ["C", "1a", 0.6039, 0.7425, 0.8713], ["C", "1a", 0.5939, 0.359, 0.6113], ["C", "1a", 0.6165, 0.572, 0.1454], ["C", "1a", 0.644, 0.5561, 0.9889], ["C", "1a", 0.6492, 0.4327, 0.3167], ["C", "1a", 0.8349, 0.4219, 0.4169], ["H", "1a", -0.0118, 0.1518, 0.95], ["H", "1a", 0.0027, 0.4771, 0.1135], ["H", "1a", 0.0819, 0.8032, 0.7269], ["H", "1a", 0.1499, 0.9314, 0.9949], ["H", "1a", 0.0746, 0.1152, 0.6276], ["H", "1a", 0.0212, 0.9815, 0.2619], ["H", "1a", 0.1711, 0.6153, 0.9116], ["H", "1a", 0.1467, 0.388, 0.758], ["H", "1a", 0.309, 0.6523, 0.7288], ["H", "1a", 0.3036, 0.2931, 0.0418], ["H", "1a", 0.3747, 0.93, 0.5547], ["H", "1a", 0.3705, 0.393, 0.4333], ["H", "1a", 0.437, 0.6022, 0.4305], ["H", "1a", 0.509, 1.0089, 0.933], ["H", "1a", 0.4874, 0.0133, 0.2659], ["H", "1a", 0.6165, 0.7826, 0.7359], ["H", "1a", 0.6654, 0.2939, 0.3028], ["H", "1a", 0.6859, 0.4265, 0.9605], ["H", "1a", 0.9109, -0.0392, 0.9203], ["H", "1a", 0.7822, 1.0161, 0.1852], ["H", "1a", 0.9189, 0.5387, 0.7581], ["P", "1a", 0.8752, 0.6499, 0.4224], ["O", "1a", 0.0662, 0.5952, 0.5324], ["O", "1a", 0.529, 0.3067, 0.7496], ["O", "1a", 0.5567, 0.7567, 0.1322], ["O", "1a", 0.7079, 0.7559, 0.4846], ["O", "1a", 0.7883, 0.333, 0.5918], ["O", "1a", 0.9435, 0.7449, 0.2397]], "relaxed_in": "r²SCAN+rVV10", "starting_structure": "a measured one from the Crystallography Open Database"}, "values": {"filled_shells": {"C 2p": {"electrons_per_atom": 2.8, "centre_eV": -4.94, "lower_mark_eV": -9.3, "upper_mark_eV": -1.2}, "H 1s": {"electrons_per_atom": 0.7, "centre_eV": -5.54, "lower_mark_eV": -10.1, "upper_mark_eV": -2.8}, "P 3p": {"electrons_per_atom": 1.3, "centre_eV": -6.14, "lower_mark_eV": -9.8, "upper_mark_eV": -2.5}, "O 2p": {"electrons_per_atom": 4.5, "centre_eV": -4.28, "lower_mark_eV": -8.7, "upper_mark_eV": -1.6}}, "shares_within_0.3_eV_of_the_valence_band_top_percent": {"C 2p": 95, "O 2p": 3, "H 1s": 1, "the rest": 1}, "shares_within_0.3_eV_of_the_conduction_band_bottom_percent": {"C 2p": 83, "O 2p": 6, "H 1s": 2, "P 3p": 1, "the rest": 8}, "shares_of_the_highest_filled_state_percent": {"C 2p": 95, "O 2p": 3, "H 1s": 1, "the rest": 1}, "shares_of_the_lowest_empty_state_percent": {"C 2p": 79, "O 2p": 10, "H 1s": 3, "P 3p": 1, "the rest": 8}}, "ground_state": {"method": "r²SCAN+rVV10", "program": "our DFT code", "energy_above_hull_meV_per_atom": 200, "magnetic_order": "none"}, "notes_on_the_results": {"notes": ["What a shell has below the lowest energy that is counted, as in the 2s bands of N, O and F, is left out, so its count can be short. That limit may run through a band here, so the marks and centres of H 1s may depend on it.", "The remaining notes are on the crystal's structure and ground state.", "The crystal's relaxation moved far from the starting structure."]}, "run_times": {"this_property": ["Our DFT code, r²SCAN+rVV10 single point with density of states (46 atoms, 4×4×4 k-mesh, 448-point k-mesh for the density of states): 2.5 min on 16 vCPUs (AMD EPYC)."]}}